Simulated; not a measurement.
{"formula": "Si2(CN2)N2", "space_group": "Aea2", "property": "core-level shift in X-ray photoemission", "of": {"line": "N 1s", "reference": "TiN, in space group 225"}, "method": {"name": "r²SCAN without spin–orbit coupling, with a core electron taken out of one atom in a supercell of 84 atoms, and the valence electrons relaxed (ΔSCF). Our own script subtracts the reference crystal's result", "program": "VASP 6.6.1, with our DFT code and pydefect 0.10.1 for a charged supercell's images", "known_error": "In our tests on 31 lines of mostly covalent crystals with a gap and no oxygen or halogen, it missed the measured shifts by 0.3 eV on average, usually too high, and by about 0.9 in diamond, AlN and ZnS, while in ionic oxides most shifts were about 1 eV too high."}, "notes": ["The hole leaves the supercell charged. The screening part includes a correction of +0.61 eV for its periodic images, with the electrons' permittivity of 2.8 to 4.3 that our DFT code gives in r²SCAN.", "Counted from the valence band's top, as the known error's measurements of such crystals are too, a shift tells as much of that top as of the atom's charge. Counted from the Fermi level, as most spectra are, the line would lie higher by up to that top's real distance from the conduction band. The top is r²SCAN's, whose error differs between kinds of state, so a small shift between two crystals with unlike tops may be the functional's.", "The sites of N are numbered as the structure lists them, and a value without a site is the mean over its atoms.", "A positive shift is a higher binding energy than the reference's. The initial-state part is from the level's depth in the ground state, and the screening part is positive where the hole is screened less well than in the reference. Satellites, vibrations and surfaces are left out.", "The level's depth is from the crystal's own cell, and the screening part from two runs of the supercell with the same settings, with the hole and without. There the hole's atom is a species of its own, and the others may have softer PAW files.", "The reference was calculated at its measured structure.", "The remaining notes are on the crystal's structure and ground state.", "The gap in r²SCAN is typically 20 to 30% too narrow, by our tests."], "values": {"binding_energy_from_the_valence_band_top_eV": 396.56, "binding_energy_shift_eV": -0.61, "initial_state_part_eV": -2.79, "screening_part_eV": 2.18, "binding_energy_from_the_valence_band_top_by_site_eV": {"N1": 396.91, "N2": 396.2}, "binding_energy_shift_by_site_eV": {"N1": -0.26, "N2": -0.97}, "initial_state_part_by_site_eV": {"N1": -2.55, "N2": -3.04}, "screening_part_by_site_eV": {"N1": 2.29, "N2": 2.07}, "counted_from": "the valence band's top", "reference_counted_from": "the Fermi level"}, "structure": {"cell": {"a": 5.469, "b": 13.925, "c": 4.85}, "sites": [["Si", "8b", 0.0971, 0.2023, 0], ["C", "4a", 0, 0, 0.0489], ["N", "8b", 0.0286, 0.0856, 0.0551], ["N", "8b", 0.1257, 0.2281, 0.6543]], "relaxed_in": "r²SCAN", "starting_structure": "a calculated one from the Materials Project"}, "ground_state": {"method": "r²SCAN", "program": "our DFT code", "energy_above_hull_meV_per_atom": 85, "magnetic_order": "none"}, "run_times": {"this_property": ["Our DFT code, r²SCAN DFPT permittivity and Born charges with their ground state (14 atoms, 75 k-points, 75-point k-mesh for the density and further k-points of its own for the field's response): 10 s on 16 vCPUs (AMD EPYC).", "pydefect, image-charge correction: 2 s on 4 vCPUs (AMD EPYC).", "Its runs, timed or not, include those on its reference."]}}